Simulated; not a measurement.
{"formula": "Y2MgRu3", "space_group": "P6_3/mmc", "property": "Bader charges", "method": {"name": "r²SCAN, with Bader's analysis of the density", "program": "our DFT code", "known_error": "In our tests on over 100 crystals, our DFT code's and VASP's mean charges of an element differed by 0.01 e in the median, and by about 0.3 e at most, in perchlorates, where our DFT code's match a calculation with all the electrons."}, "notes": ["A Bader charge is not an oxidation state: in a salt it's usually smaller, and in an alloy it also counts how the atoms share the space.", "Our own script averages the atoms' charges, and gives any maximum of the density on a bond between two like atoms of a non-metal or metalloid to those atoms.", "Electrons between the atoms, as in an electride, count as an atom's unless the density has a maximum there.", "The remaining notes are on the crystal's structure and ground state.", "r²SCAN can give a metal moments that are too large, or that the real one lacks, and can choose the wrong order."], "caution": "The crystal's structure or ground state is in some doubt; see the notes after the results.", "values": {"mean_charges_e": {"Y": 1.5, "Mg": 1.47, "Ru": -1.49}, "mean_basin_volumes_Å3": {"Y": 15.7, "Mg": 5.9, "Ru": 24.9}}, "structure": {"cell": {"a": 5.409, "c": 8.843}, "sites": [["Y", "4f", "1/3", "2/3", 0.071], ["Mg", "2a", 0, 0, 0], ["Ru", "6h", 0.8286, 0.6572, 0.25]], "relaxed_in": "r²SCAN", "starting_structure": "a calculated one from the Open Quantum Materials Database"}, "ground_state": {"method": "r²SCAN", "program": "our DFT code", "energy_above_hull_meV_per_atom": 54, "magnetic_order": "ferromagnetic", "kind_of_order_is_decided_in_this_method": false}, "notes_on_the_results": {"notes": ["The remaining notes are on the crystal's structure and ground state.", "The magnetic order is undecided, since the lowest states are too close to rank with confidence.", "The ground state leaves out spin–orbit coupling, which is strong on Ru, and can change or remove the moments, and with them the order and any gap."]}, "run_times": {"this_property": ["Our DFT code, r²SCAN single point with Bader charges (12 atoms, 486 k-points, spin-polarised): 26 s on 16 vCPUs (AMD EPYC)."]}}